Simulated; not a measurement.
{"material": "amorphous In₂O₃ on monolayer MoS₂", "family": "amorphous insulators on monolayer channels", "design": {"channel": "MoS2", "host": "In", "guest": null, "share": 0.1, "nitrogen": 0}, "what": "one periodic stack of amorphous In₂O₃ and monolayer MoS₂, with two interfaces", "formula": "In52Mo12H8O82S24", "method": "A stack is periodic, with one perfect trigonal prismatic sheet of 12 formula units between the two faces of a film of the insulator. The film was melted and quenched alone by the learned potential PET-MAD, with every mass set to 25 u, and four hydrogens on each face, which extra anions balance (two H₂O in an oxide). Restraints kept it within 21 Å, the anions apart, and each hydrogen on an anion near its face. That potential, with D3's dispersion, laid the sheet on the film and set the stack's height. Then r²SCAN+rVV10 relaxed its atoms for up to about eight steps at Γ, and r²SCAN at one other k-point lined up the sheet and the film's middle by the potentials at their atoms. The insulator's edges are medians over 6 cells of the glass alone, which PET-MAD quenched and r²SCAN relaxed. They are from PBE0 with 1/ε∞ of exact exchange, in one snapshot of PET-MAD's zero-point and 300 K vibrations. The sheet is cut from the 2H crystal, as r²SCAN+rVV10 relaxes that. Its edges are the free sheet's in HSE06, each moved as spin–orbit coupling moves r²SCAN's. The code is our DFT code, but for the crystal, the spin–orbit shifts and the glass's ε∞, which are VASP's.", "check_against_measurements": {"summary": "This method failed its check, against 20 barriers for holes by photoemission on MoS₂ and WS₂ of one or more layers. A change of insulator was 1.31 eV off (root mean square), where 0.5 was allowed and predicting no change gives 1.28. The values were 1.0 eV off, and the worst, one each of TiO₂ and ZnO, 2.5 eV. Three changes of channel on silica were 0.95 eV off, against 0.57. Six conduction edges by internal photoemission were from 0.4 eV too low to 1.4 eV too high. These figures are from before hydrogen was tethered to the anions in the melt. The channel's gap, which the barrier for electrons subtracts, is unchecked, as are the density, the permittivity and the bonds.", "properties": {}}, "caveats": ["The barriers rest on the dipoles of the film's faces, which the potential and the assumed amount of hydrogen set, and the standard errors leave that out. The potential feels no long-range field, and nothing keeps a film unpolarised. So a stack's barriers are for the film's middle, between faces whose own can differ by 2 eV. An insulator that is grown on a sheet may meet it quite differently, and its screening of the sheet's gap isn't included.", "A stack has a gap if r²SCAN gives it over 0.3 eV at its one k-point. The others are averaged in, and the mean is unsound if they are the majority.", "By our own rule, a cell is partly crystallised if its cations' strongest Bragg peak is over half a perfect crystal's. Glassy ones have 0.15 to 0.4 of it, and some lie between.", "The hybrid's gaps of these glasses can miss those of real films by about 2 eV either way. Silica's is 9.9 eV against a measured 8.9 (Afanas'ev and Stesmans, 2000).", "The quick quench leaves defects in some films, such as molecules of water, or silicon with under four anions."], "this_stack": {"electron_barrier_ev": -0.688, "hole_barrier_ev": 0.953, "r2scan_gap_at_one_k_point_ev": 1.568}, "mean_of_all_stacks": {"electron_barrier_ev": -0.743, "hole_barrier_ev": 1.008, "percent_with_a_gap": 100.0}, "partly_crystallised": false, "strongest_bragg_peak_of_the_cations": 0.334, "closest_pair_across_without_hydrogen": {"atoms": "S–O", "angstrom": 2.57}, "hydrogens_on_no_anion": 0, "oxygens_with_two_or_more_hydrogens": 0, "quench_ps": 15.3, "structure_from_learned_potential": {"lattice_angstrom": [[11.0, 0.0, 0.0], [-5.5, 9.526, 0.0], [0.0, 0.0, 25.736]], "sites_fractional": [["Mo", 0.1312, 0.6273, 0.0628], ["S", 0.7978, 0.2939, 0.0014], ["S", 0.7994, 0.2944, 0.1226], ["Mo", 0.2985, 0.962, 0.063], ["S", 0.9663, 0.6275, 0.0022], ["S", 0.9648, 0.6275, 0.1232], ["Mo", 0.1313, 0.127, 0.062], ["S", 0.7989, 0.7941, 0.0018], ["S", 0.7986, 0.795, 0.1224], ["Mo", 0.2964, 0.4599, 0.0612], ["S", 0.9653, 0.1279, 0.0012], ["S", 0.9651, 0.1283, 0.1222], ["Mo", 0.4644, 0.7942, 0.062], ["S", 0.1311, 0.4624, 0.0011], ["S", 0.1309, 0.4604, 0.1224], ["Mo", 0.4644, 0.2929, 0.0628], ["S", 0.1326, 0.961, 0.0019], ["S", 0.1318, 0.9619, 0.1229], ["Mo", 0.6317, 0.6272, 0.0623], ["S", 0.2984, 0.2929, 0.0013], ["S", 0.2971, 0.2944, 0.1224], ["Mo", 0.7988, 0.9614, 0.0618], ["S", 0.466, 0.6265, 0.0016], ["S", 0.4617, 0.6261, 0.121], ["Mo", 0.6325, 0.1279, 0.0623], ["S", 0.2963, 0.7951, 0.0031], ["S", 0.2987, 0.7949, 0.1232], ["Mo", 0.799, 0.4603, 0.0623], ["S", 0.4654, 0.1269, 0.0025], ["S", 0.4664, 0.128, 0.1232], ["Mo", 0.9661, 0.7944, 0.0623], ["S", 0.6305, 0.4592, 0.0027], ["S", 0.632, 0.4612, 0.1229], ["Mo", 0.9649, 0.2944, 0.0616], ["S", 0.6314, 0.9613, 0.0014], ["S", 0.6323, 0.9607, 0.1226], ["O", 0.1237, 0.3433, 0.8642], ["O", 0.6766, 0.8734, 0.7413], ["O", 0.4039, 0.4815, 0.8397], ["O", 0.8406, 0.034, 0.4361], ["O", 0.7065, 0.6779, 0.4034], ["In", 0.7829, 0.5934, 0.5918], ["O", 0.5244, 0.0658, 0.7935], ["O", 0.9686, 0.628, 0.5587], ["O", 0.576, 0.256, 0.7074], ["O", 0.0667, 0.959, 0.2585], ["In", 0.0967, 0.8439, 0.5319], ["In", 0.5057, 0.6411, 0.7777], ["In", 0.0606, 0.1189, 0.2919], ["In", 0.2614, 0.418, 0.6777], ["In", 0.083, 0.1117, 0.7319], ["In", 0.9234, 0.3791, 0.7139], ["O", 0.6719, 0.4281, 0.8105], ["In", 0.2767, 0.445, 0.3145], ["O", 0.2724, 0.8081, 0.3599], ["In", 0.1464, 0.3922, 0.5093], ["O", 0.7216, 0.7756, 0.3036], ["O", 0.2539, 0.0971, 0.8027], ["In", 0.915, 0.1678, 0.6039], ["O", 0.8243, 0.2279, 0.7716], ["O", 0.0706, 0.2013, 0.6597], ["O", 0.2422, 0.0866, 0.6873], ["In", 0.8955, 0.7066, 0.4334], ["In", 0.4605, 0.0878, 0.5226], ["In", 0.9895, 0.0491, 0.4935], ["O", 0.2183, 0.3236, 0.7513], ["In", 0.9849, 0.7775, 0.3035], ["In", 0.9092, 0.5564, 0.8382], ["In", 0.5708, 0.7787, 0.2569], ["O", 0.5626, 0.0823, 0.5905], ["O", 0.6142, 0.3695, 0.3412], ["O", 0.2093, 0.8571, 0.7498], ["O", 0.4266, 0.9447, 0.4598], ["O", 0.0808, 0.4307, 0.3485], ["O", 0.2262, 0.2378, 0.345], ["In", 0.8401, 0.854, 0.7918], ["In", 0.2416, 0.5632, 0.8592], ["O", 0.3498, 0.4423, 0.4957], ["In", 0.7943, 0.8919, 0.3726], ["In", 0.7104, 0.4716, 0.7302], ["O", 0.0949, 0.2066, 0.5532], ["O", 0.9734, 0.0751, 0.8073], ["In", 0.4696, 0.3982, 0.5486], ["O", 0.6642, 0.3831, 0.5673], ["O", 0.8868, 0.0943, 0.33], ["In", 0.6221, 0.744, 0.672], ["In", 0.286, 0.7285, 0.7237], ["O", 0.4596, 0.9427, 0.6983], ["O", 0.8112, 0.2915, 0.2658], ["In", 0.1654, 0.8695, 0.8283], ["O", 0.3303, 0.0426, 0.2703], ["O", 0.3677, 0.3763, 0.6228], ["O", 0.0999, 0.6933, 0.2646], ["In", 0.08, 0.5639, 0.6071], ["O", 0.1243, 0.6607, 0.8541], ["O", 0.955, 0.8951, 0.7214], ["In", 0.8317, 0.3915, 0.5145], ["O", 0.0865, 0.9353, 0.6018], ["O", 0.8158, 0.0235, 0.5461], ["O", 0.228, 0.577, 0.5545], ["O", 0.5584, 0.7883, 0.4831], ["In", 0.2448, 0.2707, 0.8271], ["In", 0.4183, 0.8881, 0.6196], ["O", 0.9404, 0.3581, 0.5747], ["O", 0.9892, 0.3949, 0.4611], ["In", 0.4103, 0.2326, 0.3141], ["O", 0.6574, 0.1979, 0.4838], ["In", 0.4121, 0.7296, 0.3755], ["O", 0.7387, 0.2006, 0.3851], ["O", 0.5053, 0.3648, 0.4562], ["O", 0.4025, 0.6279, 0.7043], ["O", 0.3919, 0.1389, 0.3891], ["In", 0.5326, 0.5796, 0.4537], ["In", 0.6528, 0.2391, 0.8432], ["O", 0.7726, 0.7586, 0.621], ["O", 0.7929, 0.1906, 0.6666], ["O", 0.9212, 0.5395, 0.7561], ["O", 0.7892, 0.5858, 0.9052], ["O", 0.277, 0.6221, 0.4372], ["O", 0.5073, 0.2848, 0.8882], ["O", 0.1023, 0.7499, 0.4565], ["O", 0.1345, 0.3119, 0.2519], ["O", 0.8176, 0.4761, 0.6579], ["O", 0.5427, 0.9502, 0.263], ["In", 0.2525, 0.9358, 0.4151], ["O", 0.1186, 0.4943, 0.6809], ["O", 0.6344, 0.6013, 0.5325], ["In", 0.4983, 0.903, 0.8508], ["In", 0.6406, 0.3152, 0.4153], ["In", 0.6246, 0.5603, 0.3269], ["O", 0.3743, 0.7236, 0.7998], ["O", 0.6918, 0.0691, 0.8704], ["In", 0.0809, 0.5757, 0.4096], ["O", 0.6311, 0.6023, 0.7259], ["In", 0.2958, 0.2402, 0.4331], ["In", 0.6643, 0.0567, 0.7314], ["O", 0.8049, 0.4948, 0.4534], ["In", 0.6428, 0.0162, 0.4447], ["In", 0.7035, 0.1146, 0.309], ["O", 0.537, 0.7922, 0.6079], ["O", 0.3391, 0.9501, 0.8806], ["In", 0.3123, 0.8373, 0.2797], ["In", 0.3872, 0.0845, 0.7392], ["O", 0.8582, 0.3595, 0.8698], ["O", 0.6041, 0.91, 0.3709], ["In", 0.3512, 0.7429, 0.5036], ["O", 0.2007, 0.7567, 0.6511], ["In", 0.6584, 0.2639, 0.6325], ["O", 0.3657, 0.184, 0.5555], ["O", 0.8066, 0.5894, 0.2733], ["O", 0.3672, 0.6688, 0.2922], ["In", 0.9549, 0.2444, 0.3973], ["In", 0.6906, 0.8101, 0.5505], ["In", 0.9074, 0.2055, 0.8437], ["O", 0.4436, 0.4253, 0.2784], ["O", 0.9851, 0.8781, 0.3741], ["O", 0.303, 0.872, 0.551], ["O", 0.9039, 0.8301, 0.5015], ["In", 0.9437, 0.4828, 0.2939], ["O", 0.41, 0.7267, 0.9028], ["O", 0.1085, 0.237, 0.4452], ["O", 0.9474, 0.6042, 0.3597], ["In", 0.5992, 0.5159, 0.867], ["O", 0.1873, 0.0338, 0.4731], ["O", 0.5846, 0.6386, 0.2095], ["O", 0.4408, 0.5505, 0.3744], ["O", 0.6606, 0.7218, 0.8353], ["In", 0.0947, 0.8639, 0.6771], ["In", 0.2127, 0.1559, 0.6096], ["O", 0.9527, 0.7768, 0.8335], ["H", 0.5212, 0.5471, 0.2259], ["H", 0.2297, 0.0148, 0.2611], ["H", 0.7786, 0.6025, 0.239], ["H", 0.1864, 0.319, 0.2208], ["H", 0.3716, 0.7537, 0.9316], ["H", 0.498, 0.2628, 0.9248], ["H", 0.8386, 0.6871, 0.9009], ["H", 0.3751, 0.0506, 0.8799]]}, "structure_after_r2scan": {"lattice_angstrom": [[11.0, 0.0, 0.0], [-5.5, 9.526, 0.0], [0.0, 0.0, 25.736]], "sites_fractional": [["Mo", 0.0945, 0.5551, 0.0677], ["S", 0.7604, 0.2218, 0.0069], ["S", 0.7626, 0.2225, 0.1289], ["Mo", 0.2622, 0.8901, 0.0678], ["S", 0.9287, 0.5542, 0.0068], ["S", 0.9288, 0.5559, 0.1286], ["Mo", 0.0948, 0.0548, 0.0672], ["S", 0.7624, 0.7236, 0.0067], ["S", 0.7635, 0.7213, 0.1273], ["Mo", 0.2601, 0.3876, 0.0656], ["S", 0.928, 0.0554, 0.0066], ["S", 0.9292, 0.0562, 0.1282], ["Mo", 0.4284, 0.7212, 0.0675], ["S", 0.0928, 0.389, 0.0059], ["S", 0.0951, 0.3883, 0.1274], ["Mo", 0.4286, 0.2223, 0.068], ["S", 0.0961, 0.889, 0.0063], ["S", 0.0946, 0.8886, 0.1283], ["Mo", 0.5949, 0.5558, 0.0669], ["S", 0.262, 0.2203, 0.0061], ["S", 0.2607, 0.2226, 0.1277], ["Mo", 0.7626, 0.8889, 0.0678], ["S", 0.4284, 0.5555, 0.0056], ["S", 0.4246, 0.5511, 0.1263], ["Mo", 0.5956, 0.056, 0.0683], ["S", 0.2608, 0.7228, 0.0078], ["S", 0.2624, 0.7225, 0.1285], ["Mo", 0.7624, 0.3888, 0.0679], ["S", 0.4298, 0.0564, 0.0073], ["S", 0.4285, 0.056, 0.129], ["Mo", 0.9296, 0.722, 0.0668], ["S", 0.5958, 0.3885, 0.0075], ["S", 0.5954, 0.3904, 0.1285], ["Mo", 0.9275, 0.222, 0.0672], ["S", 0.5961, 0.89, 0.0076], ["S", 0.5951, 0.8873, 0.1287], ["O", 0.1325, 0.356, 0.8656], ["O", 0.6862, 0.884, 0.74], ["O", 0.4127, 0.491, 0.8351], ["O", 0.8542, 0.0612, 0.4344], ["O", 0.7151, 0.7033, 0.4009], ["In", 0.79, 0.616, 0.5898], ["O", 0.5327, 0.077, 0.7922], ["O", 0.9714, 0.6425, 0.5548], ["O", 0.6021, 0.2725, 0.705], ["O", 0.0725, 0.9818, 0.2547], ["In", 0.1048, 0.8575, 0.5295], ["In", 0.5202, 0.6571, 0.7755], ["In", 0.0685, 0.1407, 0.2902], ["In", 0.2721, 0.4329, 0.6758], ["In", 0.0974, 0.1239, 0.731], ["In", 0.9556, 0.375, 0.7231], ["O", 0.6892, 0.4425, 0.8081], ["In", 0.2867, 0.4693, 0.313], ["O", 0.2787, 0.826, 0.3588], ["In", 0.1659, 0.4199, 0.5046], ["O", 0.7276, 0.7997, 0.3009], ["O", 0.2618, 0.1167, 0.7965], ["In", 0.9293, 0.1871, 0.6027], ["O", 0.8297, 0.227, 0.7764], ["O", 0.0845, 0.2133, 0.6576], ["O", 0.2577, 0.1034, 0.6844], ["In", 0.9041, 0.7296, 0.4301], ["In", 0.4713, 0.1075, 0.5238], ["In", 0.0028, 0.0735, 0.4911], ["O", 0.2016, 0.3396, 0.7504], ["In", 0.992, 0.8014, 0.3005], ["In", 0.9197, 0.5653, 0.8387], ["In", 0.5773, 0.8076, 0.2556], ["O", 0.5674, 0.1046, 0.5933], ["O", 0.6217, 0.3944, 0.34], ["O", 0.222, 0.8739, 0.7482], ["O", 0.437, 0.9643, 0.4599], ["O", 0.0908, 0.4543, 0.3476], ["O", 0.2384, 0.258, 0.3421], ["In", 0.851, 0.8664, 0.791], ["In", 0.2528, 0.5753, 0.8578], ["O", 0.3806, 0.514, 0.5057], ["In", 0.8028, 0.9171, 0.3701], ["In", 0.7353, 0.4894, 0.7276], ["O", 0.1069, 0.2344, 0.5507], ["O", 0.9842, 0.0854, 0.8093], ["In", 0.4811, 0.4214, 0.5465], ["O", 0.668, 0.4022, 0.5668], ["O", 0.8961, 0.1204, 0.3283], ["In", 0.63, 0.7573, 0.6698], ["In", 0.2954, 0.7421, 0.7228], ["O", 0.4692, 0.9531, 0.6975], ["O", 0.8206, 0.3168, 0.264], ["In", 0.1733, 0.8816, 0.8257], ["O", 0.3355, 0.0628, 0.2682], ["O", 0.3805, 0.3919, 0.6218], ["O", 0.1071, 0.7158, 0.2623], ["In", 0.0653, 0.572, 0.6105], ["O", 0.136, 0.6733, 0.8527], ["O", 0.9683, 0.909, 0.7208], ["In", 0.8401, 0.4182, 0.5122], ["O", 0.1001, 0.9525, 0.5992], ["O", 0.8284, 0.0456, 0.5444], ["O", 0.2094, 0.5887, 0.5543], ["O", 0.5736, 0.8174, 0.4813], ["In", 0.2461, 0.2834, 0.8247], ["In", 0.426, 0.9046, 0.6187], ["O", 0.9101, 0.3624, 0.5806], ["O", 0.9973, 0.4178, 0.4608], ["In", 0.4228, 0.2556, 0.3096], ["O", 0.6645, 0.2212, 0.4828], ["In", 0.4218, 0.753, 0.3755], ["O", 0.7474, 0.2258, 0.3841], ["O", 0.4977, 0.3857, 0.454], ["O", 0.4129, 0.6417, 0.7027], ["O", 0.4086, 0.1572, 0.3848], ["In", 0.544, 0.6034, 0.4517], ["In", 0.664, 0.2501, 0.8412], ["O", 0.7851, 0.7854, 0.619], ["O", 0.8146, 0.2042, 0.6701], ["O", 0.939, 0.5375, 0.7567], ["O", 0.7911, 0.5861, 0.9055], ["O", 0.2857, 0.6441, 0.4374], ["O", 0.5151, 0.2928, 0.8854], ["O", 0.1085, 0.7698, 0.4543], ["O", 0.1434, 0.3361, 0.2517], ["O", 0.8423, 0.5178, 0.6539], ["O", 0.5499, 0.9787, 0.2633], ["In", 0.2689, 0.955, 0.4149], ["O", 0.1274, 0.5052, 0.6795], ["O", 0.6539, 0.6254, 0.5295], ["In", 0.5024, 0.9137, 0.8511], ["In", 0.6404, 0.3337, 0.4143], ["In", 0.633, 0.585, 0.3243], ["O", 0.3856, 0.7363, 0.7989], ["O", 0.6948, 0.0771, 0.8729], ["In", 0.0914, 0.599, 0.408], ["O", 0.6434, 0.613, 0.7229], ["In", 0.2985, 0.2483, 0.4245], ["In", 0.6729, 0.0681, 0.7305], ["O", 0.8043, 0.5158, 0.4508], ["In", 0.6529, 0.0393, 0.4442], ["In", 0.7124, 0.1412, 0.3082], ["O", 0.5429, 0.8066, 0.6047], ["O", 0.3436, 0.9635, 0.8786], ["In", 0.3183, 0.8585, 0.2788], ["In", 0.4046, 0.103, 0.7358], ["O", 0.8669, 0.3681, 0.8711], ["O", 0.6135, 0.9341, 0.3701], ["In", 0.3644, 0.7515, 0.5072], ["O", 0.2075, 0.7692, 0.6501], ["In", 0.6995, 0.2935, 0.6293], ["O", 0.3657, 0.2046, 0.5469], ["O", 0.8136, 0.612, 0.2711], ["O", 0.3751, 0.6935, 0.2917], ["In", 0.9633, 0.2693, 0.3962], ["In", 0.7041, 0.8321, 0.5479], ["In", 0.9136, 0.2096, 0.8488], ["O", 0.4527, 0.4492, 0.2759], ["O", 0.9911, 0.9023, 0.3703], ["O", 0.3137, 0.8894, 0.5497], ["O", 0.9163, 0.8541, 0.4992], ["In", 0.9533, 0.5072, 0.2925], ["O", 0.4187, 0.7348, 0.9028], ["O", 0.1269, 0.2692, 0.4428], ["O", 0.9573, 0.6287, 0.3581], ["In", 0.6072, 0.5229, 0.8633], ["O", 0.1912, 0.0527, 0.4668], ["O", 0.5787, 0.6662, 0.2065], ["O", 0.4482, 0.5726, 0.3729], ["O", 0.6719, 0.7307, 0.8338], ["In", 0.1074, 0.8805, 0.675], ["In", 0.2253, 0.1737, 0.6065], ["O", 0.9605, 0.7829, 0.8309], ["H", 0.5221, 0.5744, 0.2237], ["H", 0.2356, 0.0366, 0.2584], ["H", 0.7882, 0.6241, 0.2363], ["H", 0.1955, 0.3459, 0.2203], ["H", 0.3806, 0.7549, 0.9335], ["H", 0.5191, 0.2835, 0.9227], ["H", 0.8382, 0.6879, 0.906], ["H", 0.3824, 0.0647, 0.8792]]}, "definitions": "The barrier for holes is the channel's valence edge less the insulator's, and that for electrons is the insulator's conduction edge less the channel's. By our own rule, the glass's valence edge passes over one filled level for every 20 anions, which in oxides usually puts it 0.2 to 0.7 eV under the highest, and with nitrogen can put it further. Its conduction edge passes over up to as many empty levels that are spread over fewer than ten atoms.", "run_times": ["r²SCAN and HSE06 on the channel in our DFT code, 2 runs (3 to 12 atoms): 8 to 30 s each on 16 vCPUs (AMD EPYC, Intel Xeon).", "melt, quench and vibrations of the glass with PET-MAD, 6 runs (115 atoms): 1,498 to 3,510 s each on 4 vCPUs (AMD EPYC, Intel Xeon).", "r²SCAN relaxation of the glass in our DFT code, 6 runs (115 atoms): 99 to 531 s each on 16 vCPUs (AMD EPYC, Intel Xeon).", "levels of the glass in our DFT code, once with HSE06 and twice with dielectric-dependent PBE0, 6 runs (115 atoms): 359 to 813 s each on 16 vCPUs (AMD EPYC, Intel Xeon).", "melt and quench of the film with PET-MAD, 16 runs (142 atoms): 1,908 to 4,315 s each on 4 vCPUs (AMD EPYC).", "relaxation of the sheet on the film with PET-MAD and D3, 16 runs (178 atoms): 395 to 1,092 s each on 4 vCPUs (AMD EPYC).", "r²SCAN+rVV10 relaxation of the stack in our DFT code, 16 runs (178 atoms): 59 to 210 s each on 16 vCPUs (AMD EPYC, Intel Xeon)."]}